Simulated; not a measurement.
{"material": "amorphous Nb₀.₇Ta₀.₃O₂.₅ on monolayer WS₂", "family": "amorphous insulators on monolayer channels", "design": {"channel": "WS2", "host": "Nb", "guest": "Ta", "share": 0.3, "nitrogen": 0}, "what": "one periodic stack of amorphous Nb₀.₇Ta₀.₃O₂.₅ and monolayer WS₂, with two interfaces", "formula": "Nb21Ta9W12H8O79S24", "method": "A stack is periodic, with one perfect trigonal prismatic sheet of 12 formula units between the two faces of a film of the insulator. The film was melted and quenched alone by the learned potential PET-MAD, with every mass set to 25 u, and four hydrogens on each face, which extra anions balance (two H₂O in an oxide). Restraints kept it within 21 Å, the anions apart, and each hydrogen on an anion near its face. That potential, with D3's dispersion, laid the sheet on the film and set the stack's height. Then r²SCAN+rVV10 relaxed its atoms for up to about eight steps at Γ, and r²SCAN at one other k-point lined up the sheet and the film's middle by the potentials at their atoms. The insulator's edges are medians over 6 cells of the glass alone, which PET-MAD quenched and r²SCAN relaxed. They are from PBE0 with 1/ε∞ of exact exchange, in one snapshot of PET-MAD's zero-point and 300 K vibrations. The sheet is cut from the 2H crystal, as r²SCAN+rVV10 relaxes that. Its edges are the free sheet's in HSE06, each moved as spin–orbit coupling moves r²SCAN's. The code is our DFT code, but for the crystal, the spin–orbit shifts and the glass's ε∞, which are VASP's.", "check_against_measurements": {"summary": "This method failed its check, against 20 barriers for holes by photoemission on MoS₂ and WS₂ of one or more layers. A change of insulator was 1.31 eV off (root mean square), where 0.5 was allowed and predicting no change gives 1.28. The values were 1.0 eV off, and the worst, one each of TiO₂ and ZnO, 2.5 eV. Three changes of channel on silica were 0.95 eV off, against 0.57. Six conduction edges by internal photoemission were from 0.4 eV too low to 1.4 eV too high. These figures are from before hydrogen was tethered to the anions in the melt. The channel's gap, which the barrier for electrons subtracts, is unchecked, as are the density, the permittivity and the bonds.", "properties": {}}, "caveats": ["The barriers rest on the dipoles of the film's faces, which the potential and the assumed amount of hydrogen set, and the standard errors leave that out. The potential feels no long-range field, and nothing keeps a film unpolarised. So a stack's barriers are for the film's middle, between faces whose own can differ by 2 eV. An insulator that is grown on a sheet may meet it quite differently, and its screening of the sheet's gap isn't included.", "A stack has a gap if r²SCAN gives it over 0.3 eV at its one k-point. The others are averaged in, and the mean is unsound if they are the majority.", "By our own rule, a cell is partly crystallised if its cations' strongest Bragg peak is over half a perfect crystal's. Glassy ones have 0.15 to 0.4 of it, and some lie between.", "The hybrid's gaps of these glasses can miss those of real films by about 2 eV either way. Silica's is 9.9 eV against a measured 8.9 (Afanas'ev and Stesmans, 2000).", "The quick quench leaves defects in some films, such as molecules of water, or silicon with under four anions."], "this_stack": {"electron_barrier_ev": -0.21, "hole_barrier_ev": 3.367, "r2scan_gap_at_one_k_point_ev": 1.292}, "mean_of_all_stacks": {"electron_barrier_ev": 0.046, "hole_barrier_ev": 3.114, "percent_with_a_gap": 100.0}, "partly_crystallised": false, "strongest_bragg_peak_of_the_cations": 0.286, "closest_pair_across_without_hydrogen": {"atoms": "S–O", "angstrom": 2.88}, "hydrogens_on_no_anion": 0, "oxygens_with_two_or_more_hydrogens": 1, "quench_ps": 14.7, "structure_from_learned_potential": {"lattice_angstrom": [[10.97, 0.0, 0.0], [-5.485, 9.5, 0.0], [0.0, 0.0, 25.06]], "sites_fractional": [["W", 0.1277, 0.6641, 0.0666], ["S", 0.7945, 0.3308, 0.0029], ["S", 0.7943, 0.3318, 0.1276], ["W", 0.2947, 0.9983, 0.0661], ["S", 0.9626, 0.6648, 0.0039], ["S", 0.9595, 0.6635, 0.1281], ["W", 0.1278, 0.164, 0.0651], ["S", 0.7956, 0.8314, 0.003], ["S", 0.7937, 0.83, 0.1278], ["W", 0.2945, 0.4978, 0.0652], ["S", 0.961, 0.1644, 0.0031], ["S", 0.9615, 0.1648, 0.1275], ["W", 0.4617, 0.831, 0.0661], ["S", 0.1278, 0.4988, 0.0034], ["S", 0.1274, 0.4966, 0.1282], ["W", 0.461, 0.3308, 0.0644], ["S", 0.1286, 0.9973, 0.0034], ["S", 0.1285, 0.999, 0.1283], ["W", 0.628, 0.6644, 0.0647], ["S", 0.2944, 0.331, 0.0024], ["S", 0.2947, 0.331, 0.1267], ["W", 0.7945, 0.9973, 0.0655], ["S", 0.4615, 0.6655, 0.0031], ["S", 0.4621, 0.6638, 0.1277], ["W", 0.6283, 0.1644, 0.0655], ["S", 0.2936, 0.8309, 0.0052], ["S", 0.2955, 0.8323, 0.1288], ["W", 0.7942, 0.4975, 0.0651], ["S", 0.4611, 0.1629, 0.003], ["S", 0.4625, 0.1666, 0.1275], ["W", 0.9618, 0.8315, 0.0659], ["S", 0.6284, 0.4977, 0.0021], ["S", 0.6266, 0.4975, 0.1259], ["W", 0.9611, 0.3313, 0.0654], ["S", 0.6274, 0.9971, 0.0035], ["S", 0.6286, 0.9986, 0.128], ["O", 0.3121, 0.919, 0.5964], ["O", 0.5221, 0.1326, 0.6971], ["O", 0.4731, 0.3518, 0.6588], ["Ta", 0.7216, 0.8608, 0.6734], ["O", 0.6619, 0.8923, 0.4644], ["O", 0.7943, 0.8558, 0.7425], ["O", 0.3377, 0.5099, 0.4288], ["Ta", 0.5269, 0.1095, 0.7697], ["O", 0.0623, 0.5244, 0.5506], ["O", 0.2453, 0.4481, 0.6579], ["Ta", 0.4923, 0.5861, 0.7631], ["O", 0.8202, 0.7111, 0.6569], ["O", 0.596, 0.192, 0.6012], ["Nb", 0.7488, 0.484, 0.8075], ["Nb", 0.3792, 0.751, 0.835], ["O", 0.614, 0.669, 0.4005], ["O", 0.2133, 0.7791, 0.803], ["O", 0.9125, 0.4694, 0.4063], ["O", 0.8961, 0.419, 0.8263], ["Nb", 0.2666, 0.8448, 0.4429], ["O", 0.1975, 0.1976, 0.612], ["Nb", 0.8609, 0.0509, 0.4646], ["Ta", 0.6231, 0.4246, 0.2669], ["O", 0.5898, 0.5859, 0.2869], ["Nb", 0.7174, 0.6911, 0.3387], ["O", 0.1931, 0.584, 0.8531], ["O", 0.8284, 0.1849, 0.442], ["O", 0.1676, 0.0882, 0.3413], ["O", 0.072, 0.7, 0.2842], ["O", 0.2479, 0.412, 0.5284], ["O", 0.4817, 0.6665, 0.5128], ["O", 0.0531, 0.1568, 0.5023], ["Nb", 0.9156, 0.3199, 0.3721], ["O", 0.1894, 0.886, 0.5028], ["O", 0.3145, 0.6236, 0.7623], ["O", 0.9979, 0.9872, 0.2552], ["O", 0.3974, 0.0312, 0.3219], ["O", 0.4499, 0.3562, 0.2274], ["O", 0.54, 0.9205, 0.5704], ["O", 0.7616, 0.8734, 0.317], ["O", 0.0172, 0.7596, 0.8822], ["Nb", 0.2995, 0.6666, 0.6862], ["Ta", 0.9657, 0.0151, 0.3281], ["Nb", 0.8483, 0.7079, 0.5695], ["Nb", 0.6443, 0.3633, 0.6365], ["O", 0.2993, 0.238, 0.432], ["O", 0.1697, 0.1428, 0.7161], ["O", 0.82, 0.0128, 0.5455], ["O", 0.0624, 0.3868, 0.7698], ["Nb", 0.2861, 0.3011, 0.6771], ["O", 0.3403, 0.0661, 0.7894], ["O", 0.6167, 0.2409, 0.2527], ["O", 0.7916, 0.4517, 0.6846], ["Nb", 0.952, 0.6731, 0.6889], ["O", 0.0422, 0.7006, 0.6242], ["O", 0.724, 0.1567, 0.7792], ["Ta", 0.1541, 0.445, 0.5832], ["Nb", 0.0078, 0.0885, 0.5857], ["Ta", 0.9015, 0.2396, 0.8081], ["O", 0.3722, 0.0364, 0.424], ["O", 0.7079, 0.4968, 0.5847], ["O", 0.7573, 0.5166, 0.2205], ["O", 0.1136, 0.6136, 0.7099], ["O", 0.2656, 0.654, 0.6095], ["O", 0.0791, 0.324, 0.4092], ["Nb", 0.4772, 0.6943, 0.4382], ["Nb", 0.2055, 0.3239, 0.4574], ["Ta", 0.9665, 0.6166, 0.3476], ["O", 0.0015, 0.2691, 0.5982], ["O", 0.9476, 0.1225, 0.7702], ["O", 0.9465, 0.1698, 0.3254], ["Nb", 0.1942, 0.9294, 0.8332], ["O", 0.9113, 0.0106, 0.6562], ["O", 0.2766, 0.9768, 0.8953], ["O", 0.7578, 0.7421, 0.5171], ["O", 0.9013, 0.1838, 0.878], ["O", 0.7165, 0.1969, 0.3525], ["O", 0.9282, 0.9937, 0.4084], ["O", 0.7616, 0.5258, 0.3317], ["Nb", 0.6325, 0.8313, 0.5413], ["O", 0.4094, 0.8013, 0.4077], ["O", 0.4991, 0.6702, 0.8314], ["O", 0.0479, 0.973, 0.8158], ["O", 0.3786, 0.8538, 0.6867], ["O", 0.277, 0.7232, 0.4989], ["O", 0.1188, 0.7396, 0.397], ["Nb", 0.4875, 0.9997, 0.6277], ["O", 0.4853, 0.9251, 0.7972], ["O", 0.923, 0.7766, 0.3481], ["O", 0.7531, 0.5529, 0.8701], ["O", 0.361, 0.4034, 0.7473], ["Nb", 0.3458, 0.1479, 0.3697], ["O", 0.6042, 0.96, 0.2693], ["O", 0.5197, 0.6923, 0.6996], ["Nb", 0.9956, 0.9887, 0.7464], ["O", 0.6493, 0.5623, 0.7677], ["O", 0.9893, 0.9117, 0.5775], ["O", 0.932, 0.6158, 0.7706], ["O", 0.4192, 0.8334, 0.9026], ["O", 0.4887, 0.3038, 0.341], ["O", 0.6416, 0.9712, 0.6665], ["O", 0.5989, 0.2933, 0.8018], ["O", 0.9772, 0.4482, 0.3155], ["O", 0.6623, 0.7626, 0.6068], ["Ta", 0.1634, 0.7409, 0.5547], ["O", 0.9687, 0.6796, 0.5285], ["Nb", 0.0819, 0.5597, 0.7912], ["O", 0.0494, 0.8558, 0.7177], ["Nb", 0.5821, 0.1017, 0.3008], ["H", 0.0701, 0.9693, 0.2424], ["H", 0.6612, 0.9187, 0.2818], ["H", 0.4042, 0.4112, 0.2266], ["H", 0.0938, 0.6424, 0.2617], ["H", 0.9153, 0.693, 0.8774], ["H", 0.0378, 0.7472, 0.9188], ["H", 0.3865, 0.8991, 0.9121], ["H", 0.9345, 0.183, 0.9137]]}, "structure_after_r2scan": {"lattice_angstrom": [[10.97, 0.0, 0.0], [-5.485, 9.5, 0.0], [0.0, 0.0, 25.06]], "sites_fractional": [["W", 0.092, 0.6676, 0.063], ["S", 0.7587, 0.3345, 0.9995], ["S", 0.7589, 0.3359, 0.1252], ["W", 0.2593, 0.002, 0.0626], ["S", 0.926, 0.6684, 0.0003], ["S", 0.9248, 0.668, 0.1249], ["W", 0.0926, 0.1682, 0.0624], ["S", 0.7594, 0.8352, 0.9996], ["S", 0.7585, 0.834, 0.1251], ["W", 0.2587, 0.5012, 0.0625], ["S", 0.9254, 0.1682, 0.0002], ["S", 0.9255, 0.1681, 0.125], ["W", 0.426, 0.8344, 0.0629], ["S", 0.0921, 0.5017, 0.9999], ["S", 0.092, 0.5009, 0.1254], ["W", 0.4256, 0.3349, 0.0619], ["S", 0.093, 0.0017, 0.9998], ["S", 0.0926, 0.0018, 0.1252], ["W", 0.5924, 0.6679, 0.0619], ["S", 0.2585, 0.335, 0.9995], ["S", 0.2593, 0.3346, 0.1247], ["W", 0.7587, 0.0009, 0.0626], ["S", 0.4251, 0.6675, 0.0], ["S", 0.4261, 0.6674, 0.1252], ["W", 0.5926, 0.1685, 0.0626], ["S", 0.2583, 0.8342, 0.0012], ["S", 0.2592, 0.835, 0.1256], ["W", 0.7584, 0.5012, 0.062], ["S", 0.4259, 0.1678, 0.9997], ["S", 0.426, 0.1691, 0.1251], ["W", 0.9259, 0.8354, 0.0624], ["S", 0.5921, 0.5013, 0.9989], ["S", 0.5917, 0.5013, 0.1237], ["W", 0.9252, 0.3352, 0.0625], ["S", 0.5924, 0.0017, 0.0003], ["S", 0.5927, 0.0018, 0.1254], ["O", 0.3372, 0.919, 0.5954], ["O", 0.5428, 0.1363, 0.6957], ["O", 0.4953, 0.3506, 0.6576], ["Ta", 0.7418, 0.8675, 0.6757], ["O", 0.6614, 0.8872, 0.4713], ["O", 0.8186, 0.8494, 0.7419], ["O", 0.3195, 0.5214, 0.434], ["Ta", 0.5478, 0.104, 0.7679], ["O", 0.1116, 0.5321, 0.5431], ["O", 0.2752, 0.4529, 0.6583], ["Ta", 0.5128, 0.5835, 0.7654], ["O", 0.8547, 0.7091, 0.6538], ["O", 0.6269, 0.1932, 0.6008], ["Nb", 0.7705, 0.4771, 0.8059], ["Nb", 0.4, 0.7506, 0.836], ["O", 0.5931, 0.6615, 0.4071], ["O", 0.2342, 0.7769, 0.8047], ["O", 0.9019, 0.4708, 0.4108], ["O", 0.9177, 0.4095, 0.8242], ["Nb", 0.2802, 0.8551, 0.439], ["O", 0.2116, 0.2037, 0.6132], ["Nb", 0.8585, 0.0525, 0.4692], ["Ta", 0.6177, 0.436, 0.2654], ["O", 0.5831, 0.5922, 0.2918], ["Nb", 0.7037, 0.6858, 0.3463], ["O", 0.2122, 0.5788, 0.854], ["O", 0.8194, 0.184, 0.45], ["O", 0.1553, 0.0871, 0.3428], ["O", 0.0507, 0.6929, 0.2873], ["O", 0.272, 0.3986, 0.5315], ["O", 0.491, 0.653, 0.5184], ["O", 0.0558, 0.1571, 0.504], ["Nb", 0.9058, 0.319, 0.3771], ["O", 0.2065, 0.8806, 0.5039], ["O", 0.3332, 0.6231, 0.7638], ["O", 0.9764, 0.9779, 0.2597], ["O", 0.3969, 0.0411, 0.3205], ["O", 0.4483, 0.3651, 0.2244], ["O", 0.564, 0.9109, 0.5768], ["O", 0.7481, 0.8683, 0.3257], ["O", 0.0368, 0.7581, 0.8801], ["Nb", 0.327, 0.6668, 0.6868], ["Ta", 0.9514, 0.0134, 0.3317], ["Nb", 0.8819, 0.7057, 0.572], ["Nb", 0.6687, 0.3611, 0.6369], ["O", 0.301, 0.2509, 0.4299], ["O", 0.2013, 0.1337, 0.7138], ["O", 0.8317, 0.0031, 0.5496], ["O", 0.0888, 0.387, 0.7672], ["Nb", 0.311, 0.2997, 0.6784], ["O", 0.3629, 0.0612, 0.7882], ["O", 0.6293, 0.2583, 0.2587], ["O", 0.8154, 0.4501, 0.6854], ["Nb", 0.9836, 0.6706, 0.6892], ["O", 0.072, 0.6992, 0.6221], ["O", 0.7451, 0.1497, 0.7775], ["Ta", 0.183, 0.4421, 0.5847], ["Nb", 0.0243, 0.0871, 0.5838], ["Ta", 0.9263, 0.2358, 0.8035], ["O", 0.367, 0.0452, 0.4227], ["O", 0.7361, 0.4941, 0.5852], ["O", 0.7498, 0.5316, 0.2195], ["O", 0.1383, 0.6133, 0.7096], ["O", 0.2917, 0.655, 0.6102], ["O", 0.0675, 0.3187, 0.4137], ["Nb", 0.4658, 0.7023, 0.4451], ["Nb", 0.2066, 0.3289, 0.4588], ["Ta", 0.956, 0.6162, 0.3527], ["O", 0.0202, 0.2752, 0.5984], ["O", 0.9729, 0.1265, 0.7588], ["O", 0.9317, 0.167, 0.329], ["Nb", 0.2129, 0.9302, 0.8325], ["O", 0.9316, 0.0069, 0.6555], ["O", 0.289, 0.9889, 0.8943], ["O", 0.7772, 0.7373, 0.5229], ["O", 0.9433, 0.1739, 0.8702], ["O", 0.7058, 0.1945, 0.3593], ["O", 0.9228, 0.9955, 0.4121], ["O", 0.7516, 0.5246, 0.3331], ["Nb", 0.6468, 0.8094, 0.5452], ["O", 0.422, 0.8177, 0.4036], ["O", 0.5189, 0.6672, 0.833], ["O", 0.0709, 0.979, 0.8132], ["O", 0.4017, 0.8538, 0.6864], ["O", 0.3259, 0.748, 0.4953], ["O", 0.1237, 0.741, 0.3979], ["Nb", 0.5128, 0.0011, 0.6277], ["O", 0.506, 0.9185, 0.7952], ["O", 0.9103, 0.771, 0.3573], ["O", 0.7755, 0.5435, 0.8687], ["O", 0.3782, 0.4013, 0.748], ["Nb", 0.3374, 0.1527, 0.3662], ["O", 0.6048, 0.969, 0.2687], ["O", 0.5407, 0.6961, 0.704], ["Nb", 0.0192, 0.9882, 0.7437], ["O", 0.6669, 0.5553, 0.7677], ["O", 0.0171, 0.9161, 0.5751], ["O", 0.9553, 0.6125, 0.7706], ["O", 0.426, 0.8399, 0.9007], ["O", 0.4684, 0.3125, 0.3371], ["O", 0.6658, 0.9813, 0.6721], ["O", 0.6219, 0.2862, 0.8012], ["O", 0.9693, 0.4449, 0.3212], ["O", 0.6722, 0.753, 0.6145], ["Ta", 0.1952, 0.7405, 0.554], ["O", 0.9941, 0.6728, 0.5288], ["Nb", 0.1067, 0.5571, 0.792], ["O", 0.0761, 0.851, 0.7178], ["Nb", 0.5841, 0.1092, 0.3024], ["H", 0.0022, 0.9169, 0.2416], ["H", 0.651, 0.9188, 0.283], ["H", 0.3583, 0.3482, 0.2369], ["H", 0.0706, 0.6359, 0.2637], ["H", 0.9354, 0.6877, 0.876], ["H", 0.0557, 0.7618, 0.9181], ["H", 0.3971, 0.9031, 0.9164], ["H", 0.9398, 0.1767, 0.9089]]}, "definitions": "The barrier for holes is the channel's valence edge less the insulator's, and that for electrons is the insulator's conduction edge less the channel's. By our own rule, the glass's valence edge passes over one filled level for every 20 anions, which in oxides usually puts it 0.2 to 0.7 eV under the highest, and with nitrogen can put it further. Its conduction edge passes over up to as many empty levels that are spread over fewer than ten atoms.", "run_times": ["r²SCAN and HSE06 on the channel in our DFT code, 2 runs (3 to 12 atoms): 22 to 28 s each on 16 vCPUs (AMD EPYC, Intel Xeon).", "melt, quench and vibrations of the glass with PET-MAD, 6 runs (105 atoms): 2,056 to 2,418 s each on 4 vCPUs (AMD EPYC).", "r²SCAN relaxation of the glass in our DFT code, 6 runs (105 atoms): 276 to 615 s each on 16 vCPUs (AMD EPYC, Intel Xeon).", "levels of the glass in our DFT code, once with HSE06 and twice with dielectric-dependent PBE0, 6 runs (105 atoms): 325 to 649 s each on 16 vCPUs (AMD EPYC, Intel Xeon).", "melt and quench of the film with PET-MAD, 16 runs (117 atoms): 843 to 2,628 s each on 4 vCPUs (AMD EPYC, Intel Xeon).", "relaxation of the sheet on the film with PET-MAD and D3, 16 runs (153 atoms): 377 to 620 s each on 4 vCPUs (AMD EPYC).", "r²SCAN+rVV10 relaxation of the stack in our DFT code, 16 runs (153 atoms): 57 to 118 s each on 16 vCPUs (AMD EPYC)."]}